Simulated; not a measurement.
{"formula": "AgGaS2", "space_group": "I-42d", "property": "sound speeds, the Debye temperature, and rough estimates of the thermal conductivity", "method": {"name": "Christoffel's equation for sound, starting from the crystal as relaxed in rev-vdW-DF2", "program": "VASP 6.6.1", "run_in": "rev-vdW-DF2", "by_quantity": ["Debye temperature, longitudinal speed of sound, transverse speed of sound: rev-vdW-DF2, from the elastic constants"], "in_general": "The elastic constants, from strained cells in the ground state's own method, give the speeds and the Debye temperature. Cahill's model gives the conductivity of a glass, and Slack's formula a rough one for the crystal, with no scattering calculated and the anharmonicity guessed from Poisson's ratio. In our test on 51 measured crystals, with r²SCAN's elastic constants, Slack's was typically off by a factor of 2.6, either way. The ground state's own program gives the stresses. Our own scripts fit the elastic constants to them, and apply the published formulas."}, "values": {"longitudinal_sound_speed_of_a_polycrystal_in_km/s": 4.4, "shear_sound_speed_of_a_polycrystal_in_km/s": 2.0, "Debye_mean_of_the_sound_speeds_in_km/s": 2.23, "highest_sound_speed_in_any_direction_in_km/s": 4.72, "lowest_sound_speed_in_any_direction_in_km/s": 1.59, "acoustic_impedance_of_a_polycrystal_in_MRayl": 20.3, "Debye_temperature_from_the_elastic_constants_in_K": 238, "least_lattice_thermal_conductivity_at_300_K_by_Cahill's_model_in_W/(m_K)": 0.57, "lattice_thermal_conductivity_at_300_K_by_Slack's_formula_in_W/(m_K)": 1.1}, "structure": {"cell": {"a": 5.754, "c": 10.478}, "sites": [["Ag", "4a", 0, 0, 0], ["Ga", "4b", 0, 0, 0.5], ["S", "8d", 0.2848, 0.25, 0.125]], "relaxed_in": "rev-vdW-DF2", "starting_structure": "a measured one from the Crystallography Open Database"}, "notes_on_the_results": {"notes": ["Sound, from the elastic constants by VASP's rev-vdW-DF2: in a polycrystal 4.40 km/s lengthwise and 2.00 in shear, from a bulk modulus of 64.8 GPa, a shear modulus of 18.5 GPa and a density of 4.63 g/cm³. Its acoustic impedance is 20.3 MRayl.", "The three waves' speeds in km/s are 4.29, 2.62 and 2.14 along a; 4.02, 2.14 and 2.14 along c. Over all directions they range from 1.59 to 4.72.", "Debye temperature: 238 K, from a mean speed of 2.23 km/s, which is over the single crystal's directions and weights the slowest waves most.", "Cahill's model gives 0.57 W/(m K) at 300 K for the conductivity that its lattice would have as a glass, which is roughly the least that it could have.", "Slack's formula gives 1.1 W/(m K) at 300 K, for 8 atoms in the primitive cell and a Grüneisen parameter of 2.30, which is only guessed from Poisson's ratio, 0.37. No scattering of phonons was calculated."]}, "run_times": {"this_calculation": ["The learned potential PET-OMat, finite-difference Hessian to precondition DFT's relaxation, 5 runs (8 atoms): 9 to 11 s each on 4 vCPUs (AMD EPYC), summing to 50 s.", "VASP, rev-vdW-DF2 relaxation in a fixed cell for the elastic constants, 5 runs (8 atoms, 288 k-points): from 2.4 min (2 steps) to 6.5 min (3 steps) on 16 vCPUs (AMD EPYC), summing to 20 min.", "VASP, rev-vdW-DF2 single point for the elastic constants (8 atoms, 288 k-points): 80 s on 16 vCPUs (AMD EPYC).", "Together these used 5.6 vCPU-hours."]}}